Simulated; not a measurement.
{"formula": "Fe2Zn", "space_group": "I4_1/amd", "property": "electric field gradients and quadrupole couplings", "method": {"name": "r²SCAN", "program": "dft", "known_error": "In our tests on 74 crystals, none a known magnet or with a U, 83 quadrupole couplings lay typically 10% from the measured ones, but small ones can be far off, and in four salts with nearly degenerate d orbitals Fe's Mössbauer splittings were mostly 1.6 to 3 times too large."}, "notes": ["The gradients are for atoms at rest. Vzz is the tensor's principal value of largest size. A coupling is the size of eQVzz/h, for the isotope's tabulated quadrupole moment Q (Stone, IAEA, INDC(NDS)-0833, 2021). A site's number counts its element's sites in the structure's order.", "The gradients are those of the magnetic state, whose order, uneven filling of the orbitals or slight distortion can give a site a gradient or an asymmetry that the structure's symmetry forbids. Where it makes a site's atoms differ, the largest is given. An NQR line leaves out the hyperfine field of that order, which would split it.", "The remaining notes are on the crystal's structure and ground state.", "r²SCAN puts the magnetic metals Cr, Fe and Co too low in energy beside many of their compounds, so one that has been made can seem unstable, most of all where that element is among its competing phases.", "r²SCAN can give a metal moments that are too large, or that the real one lacks, and can choose the wrong order."], "caution": "Some of these results are doubtful; see the notes after them.", "structure": {"origin_choice": 2, "cell": {"a": 3.636, "c": 22.26}, "sites": [["Fe", "8e", 0, 0.25, 0.1236], ["Fe", "8e", 0, 0.25, 0.793], ["Zn", "8e", 0, 0.25, 0.292]], "relaxed_in": "r²SCAN", "starting_structure": "a calculated one from the Alexandria database"}, "values": {"sites": {"Fe1": {"Vzz_1e21_V_per_m2": -3.71, "asymmetry": 0.41}, "Fe2": {"Vzz_1e21_V_per_m2": -4.81, "asymmetry": 0.83}, "Zn": {"Vzz_1e21_V_per_m2": -2.01, "asymmetry": 0.14, "Vzz_axis": "at right angles to c", "isotope": "67Zn", "quadrupole_coupling_size_MHz": 5.93, "highest_NQR_line_MHz": 1.77}}}, "ground_state": {"method": "r²SCAN", "program": "dft", "energy_above_hull_meV_per_atom": 22, "magnetic_order": "ferromagnetic"}, "notes_on_the_results": {"notes": ["Among the atoms of Zn, Vzz lies along 2 different directions.", "At Fe1 and Fe2, a coarser mesh of k-points may change the gradient by up to a quarter, or by 0.04 × 10²¹ V/m² where it is small.", "Where the asymmetry is near 1, Vzz's sign and axis say little."]}, "run_times": {"this_property": ["r²SCAN single point with electric field gradients, 2 runs (12 atoms, spin-polarised): 33 s (675 k-points) and 91 s (1,323 k-points) on 16 vCPUs (Intel Xeon)."]}}